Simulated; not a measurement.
{"material": "amorphous Y₅₅Hf₄₅ oxynitride with 27% N", "nominal_atomic_percent": {"Hf": 17.86, "N": 16.28, "O": 44.03, "Y": 21.83}, "how_its_cells_were_made": "The learned potential PET-MAD-S 1.6 cooled 6 melts of about 101 atoms (starting temperature 4400 to 4500 K) at 96 to 290 K/ps, with its pressure corrected to DFT's, to 45% of their starting temperature, and then to 300 K in a few ps. VASP, in r²SCAN+rVV10 without spin, then relaxed each glass's atoms and volume at 0 K. Springs kept the hot anions from pairing. So fast a quench leaves more disorder than a real glass has, and the composition may really crystallise or unmix.", "cells": 6, "density": {"method": "The volume that VASP's r²SCAN+rVV10 gave after the learned potential's quench.", "known_error": "It was 4% from the measured density (root mean square) in 45 oxide glasses and dense films.", "g_per_cm3": 7.17}, "thermal_conductivity": {"method": "Calculated by the harmonic theory of Allen and Feldman, in r²SCAN+rVV10 without spin, by our plane-wave PAW DFT code. That relaxed each cell's atoms again at its volume, to 0.003 eV/Å, and found its force constants by perturbation theory, at 500 eV and Γ. They were interpolated to 4×4×4 wavevectors, with the long-ranged forces of the Born charges. A mode's diffusivity sums its couplings to the others by the heat flux, and we gave that sum's delta function a Gaussian's standard deviation of 0.99 to 1.1 meV, which is four spacings of the lower half of the modes. The modes have Bose–Einstein statistics, and the structure is frozen at every temperature. Anharmonicity, the long free paths of sound waves, any electrons' heat and a film's interfaces are left out.", "known_error": "It usually reads low, and it failed its check on films. For about 55 bulk oxide glasses at room temperature, it gave a median 0.8 of the measured value, and 0.65 to 1.1 for eight in ten. About a quarter of those were measured as diffusivities, which we multiplied by our own heat capacities. For 19 oxide and nitride films the median was 0.8 too, but that range was 0.5 to 1.6, and it predicted the changes between one laboratory's films no better than assuming none. In–Zn and In–Ga–Zn oxides read 0.45 to 0.75, and no oxide of Hf or Zr could be checked. Other temperatures are nearly unchecked, and the cold values can be much lower still, as Si₃N₄'s was at 100 K.", "numerical_tests": "In tests on three to fourteen oxide cells each, other k-points, a higher cutoff or HSE06 moved the value at 300 K by under 2%. Twice the atoms moved Al₂O₃'s by 2%, and SiO₂'s by −1 ± 8%. VASP's force constants, with our own sum, agreed within 3% in two cells.", "cautions": ["Some of these results are doubtful; see the notes after them."], "at_300_k_w_per_m_k": 0.818, "its_standard_error_over_the_cells": 0.008, "by_cell_at_300_k_w_per_m_k": {"1": 0.791, "2": 0.83, "3": 0.821, "4": 0.842, "5": 0.798, "6": 0.826}, "thermal_diffusivity_at_300_k_mm2_per_s": 0.352, "by_temperature_w_per_m_k": {"100 K": 0.437, "150 K": 0.586, "200 K": 0.693, "250 K": 0.766, "300 K": 0.818, "400 K": 0.88, "500 K": 0.914, "600 K": 0.934}, "notes_on_the_results": {"cautions": ["In cell 4, the Bragg reflections are near or over our limit for a glass, so there may be some crystalline order."]}}, "minimum_thermal_conductivity": {"method": "Cahill and Pohl's formula, for comparison, with the speeds of sound from Voigt's averages of VASP's r²SCAN+rVV10 elastic constants. For those a learned potential proposed how the ions follow a strain.", "known_error": "For about 75 oxides and nitrides, the value at 300 K was a median 1.0 times the measured one, and 0.7 to 1.6 for eight in ten. Such cells' Young's moduli average about a fifth under the measured ones, so the speeds are probably a tenth low.", "longitudinal_and_transverse_speeds_km_per_s": [5.03, 2.6], "at_300_k_w_per_m_k": 0.88, "at_high_temperature_w_per_m_k": 0.98}, "thermodynamics": {"method": "Our harmonic sums over the same r²SCAN+rVV10 modes of our DFT code, at constant volume.", "known_error": "They weren't checked against measurements. They leave out anharmonicity, expansion, the glass transition and the configurational entropy.", "heat_capacity_j_per_g_k": {"100 K": 0.143, "150 K": 0.21, "200 K": 0.261, "250 K": 0.298, "300 K": 0.324, "400 K": 0.356, "500 K": 0.374, "600 K": 0.384}, "vibrational_entropy_at_300_k_j_per_k_and_mole_of_atoms": 21.6, "zero_point_energy_mev_per_atom": 62.3}, "vibrations": {"method": "Our sums over the same harmonic r²SCAN+rVV10 modes and Allen–Feldman diffusivities of our DFT code, with the cells pooled. A participation ratio is 1 where all atoms share a mode's energy equally.", "known_error": "They weren't checked against measurements. In four cells of various glasses, VASP's wavenumbers agreed within about 5 cm⁻¹ (root mean square). So small a cell describes the lowest band poorly, and overstates a localised mode's participation ratio.", "columns": ["per cent of the modes", "their mean diffusivity in mm²/s", "per cent of the conductivity at 300 K", "their mean participation ratio at Γ", "per cent of the infrared intensity at Γ, by the Born charges of every cell"], "by_wavenumber_per_cm": {"0 to 50": [1.8, 0.959, 6.1, 0.22, 0.1], "50 to 100": [8.5, 0.523, 15.8, 0.27, 1.0], "100 to 150": [11.5, 0.431, 17.4, 0.29, 2.0], "150 to 200": [10.3, 0.391, 13.8, 0.33, 3.9], "200 to 250": [9.1, 0.301, 9.0, 0.34, 6.7], "250 to 300": [7.7, 0.238, 5.8, 0.34, 12.4], "300 to 350": [7.0, 0.265, 5.5, 0.3, 15.0], "350 to 400": [7.4, 0.277, 5.7, 0.29, 16.4], "400 to 450": [7.3, 0.3, 5.7, 0.28, 12.5], "450 to 500": [6.9, 0.28, 4.6, 0.28, 8.9], "500 to 550": [5.8, 0.291, 3.7, 0.28, 6.1], "550 to 600": [5.2, 0.309, 3.2, 0.27, 6.0], "600 to 650": [3.9, 0.279, 2.0, 0.24, 3.9], "650 to 700": [2.7, 0.267, 1.1, 0.18, 2.0], "700 to 750": [2.5, 0.148, 0.5, 0.14, 1.2], "750 to 800": [1.6, 0.078, 0.2, 0.06, 1.3], "800 to 850": [0.7, 0.053, 0.0, 0.05, 0.6], "850 to 900": [0.1, 0.007, 0.0, 0.02, 0.0]}}, "dielectric_response": {"method": "Perturbation theory in r²SCAN+rVV10 by our DFT code, on a shifted 2×2×2 mesh, with the ions' part from the harmonic modes at Γ. One soft mode can dominate that part in a cell, so these are medians over every cell.", "known_error": "These weren't themselves checked against measurements. In 356 oxide cells both constants were a median 2% above those of a method in VASP, whose static constant erred by about 25% against measured oxides. That one was 1.6 to 1.8 times too high for five of nine films with much La or Zr, and only 0.4 to 0.6 of the four highest measured constants, those of Nb₂O₅, SrTa₂O₆, LaLuO₃ and a bismuth borate.", "electronic_dielectric_constant": 4.83, "static_dielectric_constant": 21.4, "mean_born_charges_e": {"Hf": 4.47, "N": -3.07, "O": -2.57, "Y": 3.82}}, "notes_on_the_results": {"remarks": ["1 of the 6 melts showed Bragg peaks at first, and ended amorphous only when cooled again, faster."]}, "run_times": ["r²SCAN+rVV10 relaxation, perturbation theory with a field and Allen–Feldman sums in our DFT code, 6 runs (98 to 103 atoms): 808 to 1,544 s each on 16 vCPUs (AMD EPYC, Intel Xeon)."]}